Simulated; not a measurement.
{"formula": "UO2Br2·3H2O", "space_group": "P2_1/c", "property": "orbital make-up of the electronic states", "method": {"name": "r²SCAN+rVV10, with Löwdin's projections of the states", "program": "our DFT code", "known_error": "In our tests on 61 crystals, our DFT code and VASP agreed within 0.05 eV on a centre and 1 point on a share nine times in ten, but another choice of orbitals often changes a share by 10 to 60% of itself, and typically moves a centre by 0.1 eV, or by 0.3 for an early metal's d and 0.7 for a metal's p."}, "notes": ["Our DFT code projects the states on free atoms' orbitals, made orthogonal by Löwdin's method, and our own script averages over energy, so counts and shares are approximate.", "A shell's centre is the mean energy of the middle 80% of its filled states, over all its element's atoms, and its marks are the means around their 10% and 90% points. Its count includes its share of the bonds, so a formally empty shell has one too.", "What a shell has below the lowest energy that is counted, as in the 2s bands of N, O and F, is left out, so its count can be short.", "Energies are from the valence-band top, and states are counted down to −12 eV. A shell may have gaps between its marks, so its centre is a mean and needn't be a level. Weight in a distant band can pull a mark far out, and the centre too.", "In reality the 5f states of U are much changed by spin–orbit coupling and by correlation, which are left out, so their figures are only a rough guide.", "The shares of the highest filled and the lowest empty state are means over any states that are degenerate with them. Those within 0.3 eV can differ, since a flatter band nearby can outweigh that state.", "The rest of the states lies in shells that aren't named, such as most elements' outer s, or in no orbital, as between the atoms. Most metals' empty p shells aren't projected on, so their neighbours' counts and shares take in part of that weight.", "The d shell of U is wide enough to take in part of the neighbours' states, so its weight in the filled states can be too high.", "These states are calculated without spin–orbit coupling, which would split Br 4p.", "The remaining notes are on the crystal's structure and ground state.", "Where empty 5f levels set the gap, that in r²SCAN+rVV10 can be far narrower than a hybrid functional's, and we haven't tested it against measurement.", "With spin–orbit coupling a gap in r²SCAN+rVV10 is usually too narrow, so it needn't be nearer the real one than the gap without."], "structure": {"cell": {"a": 9.508, "b": 6.407, "c": 12.785, "beta": 91.19}, "sites": [["U", "4e", 0.244, 0.0869, 0.4198], ["O", "4e", 0.0913, 0.2354, 0.4422], ["O", "4e", 0.1423, 0.7364, 0.4166], ["O", "4e", 0.2038, 0.559, 0.095], ["O", "4e", 0.3626, 0.2173, 0.0536], ["O", "4e", 0.4004, 0.56, 0.9038], ["H", "4e", 0.0466, 0.7001, 0.3949], ["H", "4e", 0.2039, 0.6343, 0.383], ["H", "4e", 0.1643, 0.6965, 0.1073], ["H", "4e", 0.2523, -0.016, 0.6596], ["H", "4e", 0.3126, 0.1403, 0.1077], ["H", "4e", 0.4535, 0.2635, 0.0822], ["Br", "4e", 0.1369, 0.0185, 0.2071], ["Br", "4e", 0.373, 0.0704, 0.8102]], "relaxed_in": "r²SCAN+rVV10", "starting_structure": "a measured one from the Crystallography Open Database"}, "values": {"filled_shells": {"U 6d": {"electrons_per_atom": 1.7, "centre_eV": -3.48, "lower_mark_eV": -5.3, "upper_mark_eV": -1.5}, "U 5f": {"electrons_per_atom": 2.7, "centre_eV": -2.15, "lower_mark_eV": -3.8, "upper_mark_eV": -0.8}, "O 2p": {"electrons_per_atom": 4.7, "centre_eV": -3.9, "lower_mark_eV": -7.8, "upper_mark_eV": -1.7}, "H 1s": {"electrons_per_atom": 0.4, "centre_eV": -7.18, "lower_mark_eV": -8.0, "upper_mark_eV": -3.6}, "Br 4p": {"electrons_per_atom": 5.4, "centre_eV": -0.68, "lower_mark_eV": -1.7, "upper_mark_eV": -0.1}}, "shares_within_0.3_eV_of_the_valence_band_top_percent": {"Br 4p": 91, "O 2p": 5, "U 5f": 2, "H 1s": 1, "the rest": 1}, "shares_within_0.3_eV_of_the_conduction_band_bottom_percent": {"U 5f": 94, "Br 4p": 3, "O 2p": 2, "U 6d": 1, "the rest": 1}, "shares_of_the_highest_filled_state_percent": {"Br 4p": 91, "O 2p": 5, "U 5f": 2, "H 1s": 1, "the rest": 1}, "shares_of_the_lowest_empty_state_percent": {"U 5f": 98, "Br 4p": 1, "O 2p": 1}}, "ground_state": {"method": "r²SCAN+rVV10", "program": "our DFT code", "energy_above_hull_meV_per_atom": 0, "magnetic_order": "none"}, "run_times": {"this_property": ["Our DFT code, r²SCAN+rVV10 single point with density of states (56 atoms, 36 k-points, 270-point k-mesh for the density of states): 3.5 min on 16 vCPUs (Intel Xeon)."]}}